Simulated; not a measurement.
{"formula": "KCuAl2Cl8", "space_group": "R-3", "property": "band gap", "method": {"name": "HSE06, without phonons or spin–orbit coupling, but for the values that name the coupling", "program": "dft"}, "notes": ["Coordinates of k are in the reciprocal axes of the conventional cell.", "The remaining notes are on the crystal's structure and ground state.", "r²SCAN binds monovalent Cu in halides too weakly against divalent Cu and the metal, by 0.3 to 0.5 eV for each Cu atom in our tests against measurement. So it makes the real CuCl, CuBr and CuI unstable, and halides with less Cu too stable."], "values": {"band_gap_eV": 4.46, "gap_type": "indirect", "valence_top_at": "zone-boundary point k = (0.5, 0, 0.5)", "conduction_bottom_at": "Γ", "least_direct_gap_eV": 4.52, "least_direct_gap_at": "Γ", "band_gap_with_spin_orbit_eV": 4.43}, "structure": {"cell": {"a": 6.147, "c": 26.353}, "sites": [["K", "3a", 0, 0, 0], ["Cu", "3b", 0, 0, 0.5], ["Al", "6c", 0, 0, 0.2472], ["Cl", "6c", 0, 0, 0.3285], ["Cl", "18f", -0.0003, 0.3321, 0.8897]], "relaxed_in": "r²SCAN+rVV10", "starting_structure": "a calculated one from the Alexandria database"}, "ground_state": {"method": "r²SCAN+rVV10", "program": "dft", "energy_above_hull_meV_per_atom": 37, "band_gap_eV": 2.93, "magnetic_order": "none"}, "notes_on_the_results": {"notes": ["The gap with spin–orbit coupling is HSE06's, less the 0.03 eV that the coupling takes from the gap in r²SCAN on this structure."], "on_the_method": {"known_error": "In our tests on ten ionic halides to which it gave 4 to 6 eV, HSE06 was 1.1 to 2.6 eV narrower than the measured band gap."}}, "run_times": {"this_property": ["HSE06 single point with band energies (12 atoms, 32 k-points, bands at 1 k-point): 15 s on 16 vCPUs (Intel Xeon).", "r²SCAN single point, 2 runs (12 atoms): 8 s (32 k-points) and 14 s (196 k-points) on 4 vCPUs (Intel Xeon).", "r²SCAN single point with band energies, 2 runs (12 atoms, 32 k-points): 14 s (bands at 25 k-points) and 16 s (bands at 51 k-points) on 4 vCPUs (Intel Xeon).", "r²SCAN+SOC single point with band energies (12 atoms, 32 k-points, with a search for the band edges over many further k-points): 8 s on 16 vCPUs (Intel Xeon).", "Together these used 9.6 vCPU-minutes.", "Of these, the runs added for a study of the band edges with spin–orbit coupling (methods run: r²SCAN, r²SCAN+SOC) used 5.6 vCPU-minutes.", "A calculation may also rest on runs that weren't added for it."]}}